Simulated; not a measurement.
{"formula": "C20H13ClS", "space_group": "P-1", "property": "Bader charges", "method": {"name": "r²SCAN+rVV10, with Bader's analysis of the density", "program": "our DFT code", "known_error": "In our tests on over 100 crystals, our DFT code's and VASP's mean charges of an element differed by 0.01 e in the median, and by about 0.3 e at most, in perchlorates, where our DFT code's match a calculation with all the electrons."}, "notes": ["Sites are numbered by element in the order of the structure's list, and are given only where an element's atoms differ by 0.05 e or more.", "A Bader charge is not an oxidation state: in a salt it's usually smaller, and in an alloy it also counts how the atoms share the space.", "Our own script averages the atoms' charges, and gives any maximum of the density on a bond between two like atoms of a non-metal or metalloid to those atoms."], "caution": "The crystal's structure or ground state is in some doubt; see the notes after the results.", "values": {"mean_charges_e": {"C": -0.04, "H": 0.06, "S": 0.14, "Cl": -0.26}, "charges_of_unlike_sites_e": {"C1": 0.0, "C2": -0.03, "C3": -0.19, "C4": -0.01, "C5": -0.03, "C6": -0.05, "C7": -0.01, "C8": -0.15, "C9": -0.04, "C10": 0.02, "C11": -0.04, "C12": -0.01, "C13": -0.05, "C14": -0.01, "C15": -0.01, "C16": 0.0, "C17": -0.04, "C18": -0.05, "C19": -0.01, "C20": -0.04}, "mean_basin_volumes_Å3": {"C": 10.9, "H": 6.5, "S": 23.3, "Cl": 30.5}}, "structure": {"cell": {"a": 5.432, "b": 11.051, "c": 13.113, "alpha": 106.38, "beta": 93.94, "gamma": 100.42}, "sites": [["C", "2i", 0.014, 0.1378, 0.1126], ["C", "2i", 0.0724, 0.376, 0.5809], ["C", "2i", 0.0522, 0.3691, 0.1759], ["C", "2i", 0.0832, 0.7536, 0.8843], ["C", "2i", 0.0868, 0.3284, 0.4739], ["C", "2i", 0.1026, 0.7742, 0.5929], ["C", "2i", 0.1299, 0.6767, 0.3709], ["C", "2i", 0.1505, 0.6322, 0.2607], ["C", "2i", 0.216, 0.2058, 0.8641], ["C", "2i", 0.25, 0.1519, 0.1681], ["C", "2i", 0.2361, 0.1608, 0.7573], ["C", "2i", 0.2867, 0.3808, 0.2326], ["C", "2i", 0.3042, 0.8258, 0.5505], ["C", "2i", 0.3244, 0.7801, 0.4392], ["C", "2i", 0.3554, 0.6867, 0.2163], ["C", "2i", 0.3864, 0.2728, 0.2285], ["C", "2i", 0.3825, 0.6443, 0.1056], ["C", "2i", 0.4098, 0.3036, 0.9332], ["C", "2i", 0.449, 0.212, 0.7136], ["C", "2i", 0.4699, 0.1684, 0.6046], ["H", "2i", 0.0954, 0.9568, 0.9319], ["H", "2i", 0.0879, 0.8107, 0.6777], ["H", "2i", 0.0507, 0.168, 0.8961], ["H", "2i", 0.0881, 0.0859, 0.7036], ["H", "2i", 0.2168, 0.4552, 0.6313], ["H", "2i", 0.2444, 0.3696, 0.4394], ["H", "2i", 0.2656, 0.7651, 0.9291], ["H", "2i", 0.2362, 0.5689, 0.0519], ["H", "2i", 0.3202, 0.0934, 0.552], ["H", "2i", 0.3939, 0.4749, 0.2794], ["H", "2i", 0.3911, 0.3388, 1.0178], ["H", "2i", 0.4529, 0.9028, 0.6013], ["H", "2i", 0.431, 0.7172, 0.7278], ["S", "2i", 0.0841, 0.4972, 0.8235], ["Cl", "2i", 0.38, 0.0175, 0.1622]], "relaxed_in": "r²SCAN+rVV10", "starting_structure": "a measured one from the Crystallography Open Database"}, "ground_state": {"method": "r²SCAN+rVV10", "program": "our DFT code", "energy_above_hull_meV_per_atom": 169, "magnetic_order": "none"}, "notes_on_the_results": {"notes": ["The basins leave out 3% of the cell, where the density is under 0.001 electrons per bohr³.", "The remaining notes are on the crystal's structure and ground state.", "Its volume ends 7% smaller than in the measured structure from which it began. The calculation leaves out thermal and zero-point expansion.", "In our tests on crystals of molecules, so narrow a gap in r²SCAN+rVV10 was typically 25 to 40% narrower than HSE06's, which may itself be too narrow."]}, "run_times": {"this_property": ["Our DFT code, r²SCAN+rVV10 single point with Bader charges (70 atoms, 60 k-points): 93 s on 16 vCPUs (Intel Xeon)."]}}